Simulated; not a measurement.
{"series": "Core levels of the products of the adsorption of Mo(CO)6 on metals with adsorbed O", "what_changes": "the metal, with its usual cover of O", "about": "These values are gathered from the members' own records, and the series may have further members that aren't given here. A pair of members is compared in the methods that have both. The methods disagree on it if two put it in opposite orders, each by more than any stated margin, and it's otherwise too close to tell if one is within that margin. Signs are counted likewise. A percentage is null where the mean size is within the margin. Agreement between methods doesn't show that they're right.", "quantities": [{"quantity": "Mo 3d5/2 binding energy from the Fermi level, in eV", "methods_and_checks": ["Plane-wave PAW DFT in VASP 6.6.1, as the difference of total energies with and without a core hole, corrected on a surface for the hole's periodic images. Each functional takes the same structure, which r²SCAN+rVV10 in our DFT code relaxed, mostly from a learned potential's proposal. Each element's binding energies are tied to one measured line, so the functionals' agreement on their size shows little, and it's their changes between members that test them. The runs have a frozen core, and on our test molecules r²SCAN's 2p shifts of Al, Si, P and S were on average 6 to 7% larger than all-electron PySCF's, by up to 0.6 eV, and some metals' were off by as large a share or more. A small shift whose initial- and final-state parts nearly cancel can be off by a larger one. A member with unlike atoms of an element gives the sort that its note names. Unless the quantity names an element, that atom can be of another element from one member to the next, as the one that binds comes first. Outside metals each face has its own zero, its vacuum level, so a change of binding energy between faces includes that of their potentials, and spectra wouldn't show it as it stands. Members can differ in their site and coverage, and their own records have the known errors."], "members": [{"member": "Mo(110), with half a layer of O in threefold hollows (2×1)", "note": "", "r²SCAN": 228.18, "RPBE": 228.19, "PBEsol": 228.16}, {"member": "W(110), with half a layer of O in threefold hollows (2×1)", "note": "", "r²SCAN": 228.1, "RPBE": 228.11, "PBEsol": 228.04}, {"member": "Ir(111), with a quarter layer of O in fcc hollows (2×2)", "note": "", "r²SCAN": 226.98, "RPBE": 227.04, "PBEsol": 227.02}], "agreement": {"margin": 0.1, "all methods": {"on_each_member's_sign": {"agree": 3, "disagree": 0}, "on_each_pair's_order": {"agree": 2, "disagree": 0, "too_close_to_tell": 1}}, "RPBE against r²SCAN": {"on_each_member's_sign": {"agree": 3, "disagree": 0}, "on_each_pair's_order": {"agree": 2, "disagree": 0, "too_close_to_tell": 1}, "mean_difference": 0.0267, "mean_absolute_difference_as_percent_of_the_mean_size": 0.0, "mean_absolute_difference_in_changes_between_members_as_percent_of_their_mean_size": 4.2}, "PBEsol against r²SCAN": {"on_each_member's_sign": {"agree": 3, "disagree": 0}, "on_each_pair's_order": {"agree": 2, "disagree": 0, "too_close_to_tell": 1}, "mean_difference": -0.0133, "mean_absolute_difference_as_percent_of_the_mean_size": 0.0, "mean_absolute_difference_in_changes_between_members_as_percent_of_their_mean_size": 8.3}}}, {"quantity": "shift from free Mo(CO)6's Mo bonded to 6 C, in eV", "methods_and_checks": ["Plane-wave PAW DFT in VASP 6.6.1, as the difference of total energies with and without a core hole, corrected on a surface for the hole's periodic images. Each functional takes the same structure, which r²SCAN+rVV10 in our DFT code relaxed, mostly from a learned potential's proposal. Each element's binding energies are tied to one measured line, so the functionals' agreement on their size shows little, and it's their changes between members that test them. The runs have a frozen core, and on our test molecules r²SCAN's 2p shifts of Al, Si, P and S were on average 6 to 7% larger than all-electron PySCF's, by up to 0.6 eV, and some metals' were off by as large a share or more. A small shift whose initial- and final-state parts nearly cancel can be off by a larger one. A member with unlike atoms of an element gives the sort that its note names. Unless the quantity names an element, that atom can be of another element from one member to the next, as the one that binds comes first. Outside metals each face has its own zero, its vacuum level, so a change of binding energy between faces includes that of their potentials, and spectra wouldn't show it as it stands. Members can differ in their site and coverage, and their own records have the known errors."], "members": [{"member": "Mo(110), with half a layer of O in threefold hollows (2×1)", "note": "", "r²SCAN": -1.57, "RPBE": -1.62, "PBEsol": -1.48}, {"member": "W(110), with half a layer of O in threefold hollows (2×1)", "note": "", "r²SCAN": -1.67, "RPBE": -1.72, "PBEsol": -1.61}, {"member": "Ir(111), with a quarter layer of O in fcc hollows (2×2)", "note": "", "r²SCAN": -2.16, "RPBE": -2.2, "PBEsol": -2.04}], "agreement": {"margin": 0.1, "all methods": {"on_each_member's_sign": {"agree": 3, "disagree": 0}, "on_each_pair's_order": {"agree": 2, "disagree": 0, "too_close_to_tell": 1}}, "RPBE against r²SCAN": {"on_each_member's_sign": {"agree": 3, "disagree": 0}, "on_each_pair's_order": {"agree": 2, "disagree": 0, "too_close_to_tell": 1}, "mean_difference": -0.0467, "mean_absolute_difference_as_percent_of_the_mean_size": 2.6, "mean_absolute_difference_in_changes_between_members_as_percent_of_their_mean_size": 1.7}, "PBEsol against r²SCAN": {"on_each_member's_sign": {"agree": 3, "disagree": 0}, "on_each_pair's_order": {"agree": 2, "disagree": 0, "too_close_to_tell": 1}, "mean_difference": 0.09, "mean_absolute_difference_as_percent_of_the_mean_size": 5.0, "mean_absolute_difference_in_changes_between_members_as_percent_of_their_mean_size": 10.2}}}, {"quantity": "O 1s binding energy from the Fermi level, in eV", "methods_and_checks": ["Plane-wave PAW DFT in VASP 6.6.1, as the difference of total energies with and without a core hole, corrected on a surface for the hole's periodic images. Each functional takes the same structure, which r²SCAN+rVV10 in our DFT code relaxed, mostly from a learned potential's proposal. Each element's binding energies are tied to one measured line, so the functionals' agreement on their size shows little, and it's their changes between members that test them. The runs have a frozen core, and on our test molecules r²SCAN's 2p shifts of Al, Si, P and S were on average 6 to 7% larger than all-electron PySCF's, by up to 0.6 eV, and some metals' were off by as large a share or more. A small shift whose initial- and final-state parts nearly cancel can be off by a larger one. A member with unlike atoms of an element gives the sort that its note names. Unless the quantity names an element, that atom can be of another element from one member to the next, as the one that binds comes first. Outside metals each face has its own zero, its vacuum level, so a change of binding energy between faces includes that of their potentials, and spectra wouldn't show it as it stands. Members can differ in their site and coverage, and their own records have the known errors."], "members": [{"member": "Mo(110), with half a layer of O in threefold hollows (2×1)", "note": "", "r²SCAN": 531.42, "RPBE": 531.4, "PBEsol": 531.54}, {"member": "W(110), with half a layer of O in threefold hollows (2×1)", "note": "1s of O in CO, bonded to C; its sort is unchecked against measurements", "r²SCAN": 531.17, "RPBE": 531.13, "PBEsol": 531.25}, {"member": "Ir(111), with a quarter layer of O in fcc hollows (2×2)", "note": "1s of O in CO, bonded to C; its sort is unchecked against measurements", "r²SCAN": 532.02, "RPBE": 531.97, "PBEsol": 532.06}], "agreement": {"margin": 0.1, "all methods": {"on_each_member's_sign": {"agree": 3, "disagree": 0}, "on_each_pair's_order": {"agree": 3, "disagree": 0}}, "RPBE against r²SCAN": {"on_each_member's_sign": {"agree": 3, "disagree": 0}, "on_each_pair's_order": {"agree": 3, "disagree": 0}, "mean_difference": -0.0367, "mean_absolute_difference_as_percent_of_the_mean_size": 0.0, "mean_absolute_difference_in_changes_between_members_as_percent_of_their_mean_size": 3.5}, "PBEsol against r²SCAN": {"on_each_member's_sign": {"agree": 3, "disagree": 0}, "on_each_pair's_order": {"agree": 3, "disagree": 0}, "mean_difference": 0.08, "mean_absolute_difference_as_percent_of_the_mean_size": 0.0, "mean_absolute_difference_in_changes_between_members_as_percent_of_their_mean_size": 9.4}}}, {"quantity": "shift from free Mo(CO)6's O bonded to C, in eV", "methods_and_checks": ["Plane-wave PAW DFT in VASP 6.6.1, as the difference of total energies with and without a core hole, corrected on a surface for the hole's periodic images. Each functional takes the same structure, which r²SCAN+rVV10 in our DFT code relaxed, mostly from a learned potential's proposal. Each element's binding energies are tied to one measured line, so the functionals' agreement on their size shows little, and it's their changes between members that test them. The runs have a frozen core, and on our test molecules r²SCAN's 2p shifts of Al, Si, P and S were on average 6 to 7% larger than all-electron PySCF's, by up to 0.6 eV, and some metals' were off by as large a share or more. A small shift whose initial- and final-state parts nearly cancel can be off by a larger one. A member with unlike atoms of an element gives the sort that its note names. Unless the quantity names an element, that atom can be of another element from one member to the next, as the one that binds comes first. Outside metals each face has its own zero, its vacuum level, so a change of binding energy between faces includes that of their potentials, and spectra wouldn't show it as it stands. Members can differ in their site and coverage, and their own records have the known errors."], "members": [{"member": "Mo(110), with half a layer of O in threefold hollows (2×1)", "note": "", "r²SCAN": -3.27, "RPBE": -3.27, "PBEsol": -3.1}, {"member": "W(110), with half a layer of O in threefold hollows (2×1)", "note": "", "r²SCAN": -3.53, "RPBE": -3.57, "PBEsol": -3.4}, {"member": "Ir(111), with a quarter layer of O in fcc hollows (2×2)", "note": "", "r²SCAN": -2.06, "RPBE": -2.13, "PBEsol": -2.0}], "agreement": {"margin": 0.1, "all methods": {"on_each_member's_sign": {"agree": 3, "disagree": 0}, "on_each_pair's_order": {"agree": 3, "disagree": 0}}, "RPBE against r²SCAN": {"on_each_member's_sign": {"agree": 3, "disagree": 0}, "on_each_pair's_order": {"agree": 3, "disagree": 0}, "mean_difference": -0.0367, "mean_absolute_difference_as_percent_of_the_mean_size": 1.2, "mean_absolute_difference_in_changes_between_members_as_percent_of_their_mean_size": 4.8}, "PBEsol against r²SCAN": {"on_each_member's_sign": {"agree": 3, "disagree": 0}, "on_each_pair's_order": {"agree": 3, "disagree": 0}, "mean_difference": 0.12, "mean_absolute_difference_as_percent_of_the_mean_size": 4.1, "mean_absolute_difference_in_changes_between_members_as_percent_of_their_mean_size": 7.5}}}, {"quantity": "C 1s binding energy from the Fermi level, in eV", "methods_and_checks": ["Plane-wave PAW DFT in VASP 6.6.1, as the difference of total energies with and without a core hole, corrected on a surface for the hole's periodic images. Each functional takes the same structure, which r²SCAN+rVV10 in our DFT code relaxed, mostly from a learned potential's proposal. Each element's binding energies are tied to one measured line, so the functionals' agreement on their size shows little, and it's their changes between members that test them. The runs have a frozen core, and on our test molecules r²SCAN's 2p shifts of Al, Si, P and S were on average 6 to 7% larger than all-electron PySCF's, by up to 0.6 eV, and some metals' were off by as large a share or more. A small shift whose initial- and final-state parts nearly cancel can be off by a larger one. A member with unlike atoms of an element gives the sort that its note names. Unless the quantity names an element, that atom can be of another element from one member to the next, as the one that binds comes first. Outside metals each face has its own zero, its vacuum level, so a change of binding energy between faces includes that of their potentials, and spectra wouldn't show it as it stands. Members can differ in their site and coverage, and their own records have the known errors."], "members": [{"member": "Mo(110), with half a layer of O in threefold hollows (2×1)", "note": "", "r²SCAN": 284.73, "RPBE": 284.76, "PBEsol": 284.98}, {"member": "W(110), with half a layer of O in threefold hollows (2×1)", "note": "1s of C in CO, bonded to O, and to 3 W of the surface; its sort is unchecked against measurements", "r²SCAN": 285.14, "RPBE": 285.05, "PBEsol": 285.27}, {"member": "Ir(111), with a quarter layer of O in fcc hollows (2×2)", "note": "1s of C in CO, bonded to O, and to Ir of the surface; its sort is unchecked against measurements", "r²SCAN": 286.11, "RPBE": 285.92, "PBEsol": 286.13}], "agreement": {"margin": 0.1, "all methods": {"on_each_member's_sign": {"agree": 3, "disagree": 0}, "on_each_pair's_order": {"agree": 3, "disagree": 0}}, "RPBE against r²SCAN": {"on_each_member's_sign": {"agree": 3, "disagree": 0}, "on_each_pair's_order": {"agree": 3, "disagree": 0}, "mean_difference": -0.0833, "mean_absolute_difference_as_percent_of_the_mean_size": 0.0, "mean_absolute_difference_in_changes_between_members_as_percent_of_their_mean_size": 15.9}, "PBEsol against r²SCAN": {"on_each_member's_sign": {"agree": 3, "disagree": 0}, "on_each_pair's_order": {"agree": 3, "disagree": 0}, "mean_difference": 0.133, "mean_absolute_difference_as_percent_of_the_mean_size": 0.0, "mean_absolute_difference_in_changes_between_members_as_percent_of_their_mean_size": 16.7}}}, {"quantity": "shift from free Mo(CO)6's C bonded to O and Mo, in eV", "methods_and_checks": ["Plane-wave PAW DFT in VASP 6.6.1, as the difference of total energies with and without a core hole, corrected on a surface for the hole's periodic images. Each functional takes the same structure, which r²SCAN+rVV10 in our DFT code relaxed, mostly from a learned potential's proposal. Each element's binding energies are tied to one measured line, so the functionals' agreement on their size shows little, and it's their changes between members that test them. The runs have a frozen core, and on our test molecules r²SCAN's 2p shifts of Al, Si, P and S were on average 6 to 7% larger than all-electron PySCF's, by up to 0.6 eV, and some metals' were off by as large a share or more. A small shift whose initial- and final-state parts nearly cancel can be off by a larger one. A member with unlike atoms of an element gives the sort that its note names. Unless the quantity names an element, that atom can be of another element from one member to the next, as the one that binds comes first. Outside metals each face has its own zero, its vacuum level, so a change of binding energy between faces includes that of their potentials, and spectra wouldn't show it as it stands. Members can differ in their site and coverage, and their own records have the known errors."], "members": [{"member": "Mo(110), with half a layer of O in threefold hollows (2×1)", "note": "", "r²SCAN": -3.57, "RPBE": -3.4, "PBEsol": -3.27}, {"member": "W(110), with half a layer of O in threefold hollows (2×1)", "note": "", "r²SCAN": -3.17, "RPBE": -3.13, "PBEsol": -2.98}, {"member": "Ir(111), with a quarter layer of O in fcc hollows (2×2)", "note": "", "r²SCAN": -1.58, "RPBE": -1.66, "PBEsol": -1.54}], "agreement": {"margin": 0.1, "all methods": {"on_each_member's_sign": {"agree": 3, "disagree": 0}, "on_each_pair's_order": {"agree": 3, "disagree": 0}}, "RPBE against r²SCAN": {"on_each_member's_sign": {"agree": 3, "disagree": 0}, "on_each_pair's_order": {"agree": 3, "disagree": 0}, "mean_difference": 0.0433, "mean_absolute_difference_as_percent_of_the_mean_size": 3.5, "mean_absolute_difference_in_changes_between_members_as_percent_of_their_mean_size": 12.6}, "PBEsol against r²SCAN": {"on_each_member's_sign": {"agree": 3, "disagree": 0}, "on_each_pair's_order": {"agree": 3, "disagree": 0}, "mean_difference": 0.177, "mean_absolute_difference_as_percent_of_the_mean_size": 6.4, "mean_absolute_difference_in_changes_between_members_as_percent_of_their_mean_size": 13.1}}}, {"quantity": "shift from the substrate's own line, of a surface atom that the species has changed, in eV", "methods_and_checks": ["Plane-wave PAW DFT in VASP 6.6.1, as the difference of total energies with and without a core hole, corrected on a surface for the hole's periodic images. Each functional takes the same structure, which r²SCAN+rVV10 in our DFT code relaxed, mostly from a learned potential's proposal. Each element's binding energies are tied to one measured line, so the functionals' agreement on their size shows little, and it's their changes between members that test them. The runs have a frozen core, and on our test molecules r²SCAN's 2p shifts of Al, Si, P and S were on average 6 to 7% larger than all-electron PySCF's, by up to 0.6 eV, and some metals' were off by as large a share or more. A small shift whose initial- and final-state parts nearly cancel can be off by a larger one. A member with unlike atoms of an element gives the sort that its note names. Unless the quantity names an element, that atom can be of another element from one member to the next, as the one that binds comes first. Outside metals each face has its own zero, its vacuum level, so a change of binding energy between faces includes that of their potentials, and spectra wouldn't show it as it stands. Members can differ in their site and coverage, and their own records have the known errors."], "members": [{"member": "Mo(110), with half a layer of O in threefold hollows (2×1)", "note": "3d5/2 of surface Mo bonded to O and 10 Mo, and to C of the species; its sort is unchecked against measurements", "r²SCAN": 0.16, "RPBE": 0.12, "PBEsol": 0.11}, {"member": "W(110), with half a layer of O in threefold hollows (2×1)", "note": "4f7/2 of surface W bonded to O and 10 W, and to C of the species; its sort is unchecked against measurements", "r²SCAN": 0.12, "RPBE": 0.09, "PBEsol": 0.08}, {"member": "Ir(111), with a quarter layer of O in fcc hollows (2×2)", "note": "4f7/2 of surface Ir bonded to 9 Ir, and to C of the species; its sort is unchecked against measurements", "r²SCAN": 0.22, "RPBE": 0.18, "PBEsol": 0.16}], "agreement": {"margin": 0.1, "all methods": {"on_each_member's_sign": {"agree": 2, "disagree": 0, "too_close_to_tell": 1}, "on_each_pair's_order": {"agree": 0, "disagree": 0, "too_close_to_tell": 3}}, "RPBE against r²SCAN": {"on_each_member's_sign": {"agree": 2, "disagree": 0, "too_close_to_tell": 1}, "on_each_pair's_order": {"agree": 0, "disagree": 0, "too_close_to_tell": 3}, "mean_difference": -0.0367, "mean_absolute_difference_as_percent_of_the_mean_size": 22.0, "mean_absolute_difference_in_changes_between_members_as_percent_of_their_mean_size": null}, "PBEsol against r²SCAN": {"on_each_member's_sign": {"agree": 2, "disagree": 0, "too_close_to_tell": 1}, "on_each_pair's_order": {"agree": 0, "disagree": 0, "too_close_to_tell": 3}, "mean_difference": -0.05, "mean_absolute_difference_as_percent_of_the_mean_size": 30.0, "mean_absolute_difference_in_changes_between_members_as_percent_of_their_mean_size": null}}}]}